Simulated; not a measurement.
{"formula": "Ba(OH)I", "space_group": "Pnma", "property": "point defect", "of": {"defect": "Se on I's site"}, "method": {"name": "r²SCAN+rVV10 supercell at one k-point, searched from several starting structures in PBEsol, corrected for its size, and set against HSE06's band edges", "program": "VASP 6.6.1, with our DFT code for the band edges and the permittivity, and pydefect 0.10.1 for the correction", "known_error": "Twenty-four acceptors' levels were 0.26 eV from measured ones on average, and mostly too deep; formation energies were 0.5 eV off for Schottky and Frenkel pairs, nearly all in halides, and a like calculation of neutral oxygen vacancies was 0.8 eV off."}, "notes": ["Charges from +3 to −1 were calculated, in a supercell of 64 atoms whose images lie 12.0 Å apart. There, at one mean-value k-point, away from Γ, VASP relaxed 16 defect structures with PBEsol, and then, with r²SCAN+rVV10, the best at each charge that the defect held. A relaxation stops, often at its first step in the second functional, once it is predicted to gain under 4 meV more in the first or 8 meV in the second, and that gain is counted. One that runs out of steps may have up to 50 meV left. The size correction (after Kumagai and Oba) uses a static permittivity of 7.2 to 9.9 by axis.", "Only the nearest neighbours are listed, so longer bonds may be left out.", "The remaining notes are on the crystal's structure and ground state.", "The gap in r²SCAN+rVV10 is typically 20 to 30% too narrow, by our tests.", "With spin–orbit coupling a gap in r²SCAN+rVV10 is usually too narrow, so it needn't be nearer the real one than the gap without."], "caution": "Some of these results are doubtful; see the notes after them.", "values": {"stable_charges": null, "transition_levels": null, "formation_energy_with_fermi_level_at_valence_band_top_eV": null, "formation_energy_with_fermi_level_in_mid_gap_eV": null}, "structure": {"cell": {"a": 7.981, "b": 4.481, "c": 11.002}, "sites": [["Ba", "4c", 0.1884, 0.25, 0.0813], ["O", "4c", 0.3676, 0.25, 0.4646], ["H", "4c", 0.285, 0.25, 0.4005], ["I", "4c", 0.4695, 0.25, 0.8195]], "relaxed_in": "r²SCAN+rVV10", "starting_structure": "a calculated one from the Materials Project"}, "ground_state": {"method": "r²SCAN+rVV10", "program": "our DFT code", "energy_above_hull_meV_per_atom": 0, "magnetic_order": "none"}, "notes_on_the_results": {"notes": ["The band edges are HSE06's, by our DFT code, 5.3 eV apart. Aligned by the mean electrostatic potential, HSE06's valence-band top lies 0.43 eV below r²SCAN+rVV10's, and its conduction-band bottom 0.15 eV above r²SCAN+rVV10's, whose gap is 4.70 eV with the supercell's settings. These values leave out spin–orbit coupling, which narrows the ground state's gap by 0.28 eV. Unless it is said below, a deep level stays put while those edges move, so its depth changes by that edge's shift.", "The defect's levels aren't settled, since at a charge of +3 the whole cell rearranged. Started from the same rearrangement, the perfect supercell gains nothing that matters in PBEsol, so the rearrangement is the defect's own, and reaches too far for this cell.", "The study goes on without counting those runs of the defect, so none of the numbers below is settled. That leaves no calculated state at a charge of +3, though one there may be stable. It may lie far lower, so any formation energy below may be far too high, and any charge beyond those that were calculated is a guess. As the Fermi level rises through the gap, the defect's charge goes from +1 to 0, then −1. (+1/0) lies 1.11 eV above the valence-band top and 4.17 eV below the conduction-band bottom. (0/−1) lies 1.75 eV above the valence-band top and 3.52 eV below the conduction-band bottom. A missing state could only deepen the acceptor level.", "At a charge of −1, it has 4 H at 3.07 to 3.89 Å and 5 Ba at 3.33 to 3.47 Å, where I had 4 H at 3.15 to 3.84 Å and 5 Ba at 3.65 to 3.70 Å. At a charge of 0, with one unpaired electron and 81% of the atoms' spin on one Se, it has 5 H at 3.44 to 4.08 Å, 6 Ba at 3.50 to 4.47 Å, 6 O at 3.80 to 4.08 Å and 1 I at 3.81 Å, where I had 5 H at 3.15 to 3.98 Å, 5 Ba at 3.65 to 3.70 Å and 4 O at 3.85 to 3.99 Å, and lies 0.4 Å off the site. At a charge of +1, it has 1 I at 2.60 Å, 2 H at 3.24 Å and 4 Ba at 3.49 to 3.70 Å, where I had 4 H at 3.15 to 3.84 Å and 5 Ba at 3.65 to 3.70 Å (of which 1 Ba is now 4.67 Å away and 2 H are now 3.97 Å away), and lies 1.0 Å off the site.", "Formation energy, not settled: 0.21 eV with the Fermi level in mid-gap (−0.01 eV at the valence-band top and −2.42 eV at the conduction-band bottom), under the conditions of growth that favour the defect most, with chemical potentials, counted from the elements at 0 K, of −0.14 eV for Se and −1.08 eV for I, in equilibrium with H₂ gas at 1000 K and 1 bar, solid BaSe from the Materials Project and solid BaSeO₃ from the Materials Project. Where the energy is below zero, the defect would form until it had moved the Fermi level.", "At a charge of 0 the defect can capture an electron from the conduction-band bottom, which frees 3.52 eV. Its luminescence isn't settled, since its levels aren't, so these numbers are only for information. The atoms then move, by 8.0 amu^½ Å in mass-weighted distance, and give 0.92 eV to phonons, so the emission peaks at 2.60 eV. Of that relaxation, 0.30 eV is the correction for the cell's size, mostly for the ions' polarisation beyond it. The motion and its forces are only those within the cell. By the forces that set off that motion, the phonons' mean energy is 31 meV, and so the Huang–Rhys factor is 29. That makes the band 0.40 eV wide at half its height in the cold, and 0.54 eV at 300 K. The two states' parabolas cross 1.8 eV up, which is the classical barrier to capture without light. Any error in HSE06's gap passes into these energies.", "These further numbers aren't settled. A state at a charge of +3 isn't counted, since the whole cell rearranged. If it is counted, then by r²SCAN+rVV10's own states, at +3, +2, +1, 0 and −1, the uncounted state at a charge of +3 misses being stable by 0.97 eV."]}, "run_times": {"this_property": ["Our DFT code, r²SCAN single point, 2 runs (16 atoms): 10 s (30 k-points) and 23 s (108 k-points) on 4 vCPUs (AMD EPYC).", "Our DFT code, r²SCAN single point with band energies (16 atoms, 30 k-points, bands at 66 k-points): 23 s on 16 vCPUs (Intel Xeon).", "Our DFT code, r²SCAN single point with band energies, 2 runs (16 atoms, 30 k-points): 13 s (bands at 6 k-points) and 14 s (bands at 9 k-points) on 4 vCPUs (AMD EPYC).", "Our DFT code, HSE06 single point with band energies (16 atoms, 20 k-points, bands at 2 k-points): 66 s on 16 vCPUs (AMD EPYC).", "Our DFT code, r²SCAN single point with band energies (16 atoms, 72 k-points, bands at 4 k-points): 18 s on 4 vCPUs (Intel Xeon).", "Our DFT code, r²SCAN DFPT Γ-point phonons, permittivity and Born charges with their ground state (16 atoms, 30 k-points, further k-points of its own for the field's response): 44 s on 16 vCPUs (AMD EPYC).", "pydefect, finite-size charge corrections, 20 runs: 2 to 3 s each on 4 vCPUs (AMD EPYC), summing to 49 s.", "Its runs, timed or not, include those on the perfect crystal, and any on an element, but not those behind its hull of competing phases."]}}